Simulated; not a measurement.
{"formula": "BaAgBSe3", "space_group": "C2/m", "property": "large polarons", "method": {"name": "r²SCAN+rVV10, by Fröhlich's model and Feynman's solution of it, from the band masses, the Born charges and the vibrations at Γ, with the response to a field in r²SCAN", "program": "dft", "known_error": "In our tests on six simple semiconductors and halides, the electrons' coupling lay within 20% of the value that follows from measurements in five (listed by Devreese, arXiv:cond-mat/0004497) and was half of it in CuCl (whose measured phonon we took from memory), and holes, edges of d or f bands and compounds of Pb, Bi or Po weren't tested."}, "notes": ["Spin–orbit coupling is left out. Where an edge is made of the levels of Se, other than s levels, it can change that carrier's mass severalfold, and the other values change with the mass.", "Masses are in electron masses, at the polar phonons' energy from each band edge, and α is the Fröhlich coupling. The model leaves out short-range forces, which can trap a carrier whatever its α.", "Here k is in the reciprocal vectors of the cell that is given.", "The remaining notes are on the crystal's structure and ground state.", "r²SCAN+rVV10 puts Cu's and Ag's filled d levels too high, so such a compound's gap is typically 0.6 to 1.1 eV too narrow, and can close."], "caution": "Some of these results are doubtful; see the notes after them.", "values": {"electron_frohlich_coupling": null, "electron_polaron_binding_meV": null, "electron_polaron_mass_m_e": null, "hole_frohlich_coupling": null, "hole_polaron_binding_meV": null, "hole_polaron_mass_m_e": null, "mean_longitudinal_polar_phonon_meV": null}, "structure": {"cell": {"a": 11.781, "b": 6.911, "c": 8.331, "beta": 116.1}, "sites": [["Ag", "4g", 0, 0.2076, 0], ["Ba", "4i", 0.202, 0, 0.7254], ["B", "4i", 0.4607, 0, 0.2658], ["Se", "4i", 0.278, 0, 0.1627], ["Se", "8j", 0.0595, 0.2571, 0.3234]], "relaxed_in": "r²SCAN+rVV10", "starting_structure": "a calculated one from the Alexandria database"}, "ground_state": {"method": "r²SCAN+rVV10", "program": "dft", "energy_above_hull_meV_per_atom": 52, "magnetic_order": "none"}, "notes_on_the_results": {"notes": ["A vibration at Γ is too near zero to tell whether the crystal would distort. It lies at 10i cm⁻¹, and its kinetic energy is 44% Se, 42% Ag and 13% Ba.", "ε∞ is 6.23. What follows is for the undistorted crystal, and leaves out any vibration that stays imaginary with the long wave's own field. By the others, 1/ε∞ − 1/ε₀, as a mean over directions, is 0.0879. The longitudinal polar modes that screen most lie between 7 and 29 meV. One mean stands for them only roughly. Of all this, only ε∞ counts as a value.", "Electrons, at a point near k = (0.46, 0, −0.2): the conductivity mass is 0.47, and α uses ⟨√m⟩² = 0.56. Summed over the polar modes, α is 2.10, and with a mean phonon of 15 meV the length √(ħ/2mω) is 21.1 Å. The polaron is bound by 32.8 meV, and its mass is 0.78. With the band's anisotropy, the coupling is taken to add to the polaron's mass as α = 2.54 would in a round band. By direction and band, the masses run from about 0.23 to 1.5 or more, so one mass stands for them only roughly. At 0.31 Å⁻¹ from this edge the band is still within 0.04 eV of it, where even the heaviest fitted mass would put it 0.24 eV away. So the band is flatter along that way than the model takes it to be, or has another valley there, and these carriers' values are rough. None of these numbers for the electrons counts as a value, since the crystal may distort.", "Holes, at the zone-boundary point k = (1, 0, −0.5): the conductivity mass is 0.54, and α uses ⟨√m⟩² = 0.72. Summed over the polar modes, α is 2.35, and with a mean phonon of 15 meV the length √(ħ/2mω) is 18.6 Å. The polaron is bound by 36.9 meV, and its mass is 1.0. With the band's anisotropy, the coupling is taken to add to the polaron's mass as α = 3.12 would in a round band. By direction and band, the masses run from about 0.26 to 5.4 or more, so one mass stands for them only roughly. Another valley at a point near k = (0.12, 0, −0.29), 0.06 eV further from the gap, is left out. None of these numbers for the holes counts as a value, since the crystal may distort.", "With so narrow a calculated gap, ε∞ and a light band's mass can be far off, and the polarons' values with them."]}, "run_times": {"this_property": ["r²SCAN+rVV10 finite-difference Γ-point phonons with their ground state (12 atoms, 72 k-points): 2.9 min on 16 vCPUs (Intel Xeon).", "r²SCAN DFPT permittivity and Born charges with their ground state (12 atoms, 72 k-points, further k-points of its own for the field's response): 81 s on 16 vCPUs (AMD EPYC).", "r²SCAN+rVV10 single point with band energies, 2 runs (12 atoms, 30 k-points): 18 s (bands at 105 k-points) and 34 s (bands at 197 k-points) on 16 vCPUs (Intel Xeon).", "r²SCAN+rVV10 single point with band energies, 4 runs (12 atoms, 30 k-points): from 15 s (bands at 1 k-point) to 22 s (bands at 15 k-points) on 4 vCPUs (Intel Xeon), summing to 77 s.", "Together these used 87 vCPU-minutes."]}}